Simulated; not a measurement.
{"formula": "BaCo(PO4)2", "space_group": "R-3", "property": "lattice thermal conductivity", "of": {"temperature_K": 300}, "method": {"name": "the phonons' Boltzmann equation with three-phonon, four-phonon and isotope scattering but none by spins, and wave-like tunnelling between branches, on forces from r²SCAN+U", "program": "The DFT code, phono3py 4.13 and FourPhonon 1.3, with our own scripts for the force constants", "known_error": "In our test of r²SCAN near 300 K on 44 crystals that are bonded in three dimensions, it lay typically 13% above single crystals' measured values and 50% above polycrystals', and one in ten was off by a factor of 2. None of those was a metal or a magnet, or held hydrogen."}, "notes": ["The crystal is taken as perfectly ordered, and any mixing of its elements on one kind of site, as in a solid solution, would usually lower the conductivity, and greatly if their masses differ widely.", "The conductivity is a mean over directions, for the perfect lattice as it is at 0 K, whether or not that survives to this temperature.", "The force constants were fitted to the forces in 56 randomly displaced supercells, with Born charges found by perturbation theory with PBEsol+U, on the crystal as relaxed in that, with a U of 3.32 eV on Co.", "The strongest bonds set the cubic forces' share, which says little of a loosely held atom.", "The carriers' medians are weighted by the heat that each mode carries, and that of the free path needn't be the product of the other two. These medians follow whichever modes still carry the heat, so more scattering can raise them.", "The carriers' speed along a direction is only its part that way, and the figures that name no direction are of the mean.", "Branches are counted from the lowest at each wavevector.", "The phonons' mesh has 729 wavevectors, and a listed mode's share of the heat is that of all its equivalent wavevectors together. The modes nearest Γ also stand for the longer waves that the mesh misses, so their shares, and those of the lowest frequencies, depend on the mesh.", "Tunnelling between branches is in the conductivity, and is left out of the shares of the heat and of the medians.", "An element's sites are numbered in the order in which the structure lists them.", "The heat capacity and the diffusivity too are the vibrations' alone.", "Wavevectors q are in the reciprocal axes of the conventional cell.", "The remaining notes are on the crystal's structure and ground state.", "In our tests on oxides, the gap in r²SCAN with a U missed measured ones by 0.5 eV on average, and was about as often too wide as too narrow.", "r²SCAN+U can choose the wrong magnetic order, or give one to a crystal that really has none."], "values": {"conductivity_W_per_m_K": 5.6, "conductivity_by_axis_W_per_m_K": {"a": 6.8, "b": 6.8, "c": 3.0}, "isotopically_pure_conductivity_W_per_m_K": 5.6, "conductivity_in_100_nm_grains_W_per_m_K": 4.1, "conductivity_by_axis_within_one_100_nm_grain_W_per_m_K": {"a": 5.3, "b": 5.3, "c": 1.9}, "frequency_below_which_heat_is_carried_in_100_nm_grains_cm-1": {"50%": 101, "90%": 347}, "percent_of_heat_by_the_lowest_three_branches_in_100_nm_grains": 46, "lattice_thermal_diffusivity_mm2_per_s": 2.5, "isochoric_heat_capacity_MJ_per_m3_K": 2.26, "heat_carriers": {"median_free_path_nm": 15, "median_speed_km_per_s": 2.8, "median_lifetime_ps": 5.8, "percent_of_heat_capacity_that_carries_half_the_heat": 2.0}, "heat_carriers_along_the_best_direction": {"median_speed_km_per_s": 2.2, "median_lifetime_ps": 4.8, "percent_of_heat_capacity_that_carries_half_the_heat": 1.7}, "heat_carriers_along_the_worst_direction": {"median_speed_km_per_s": 2.2, "median_lifetime_ps": 18, "percent_of_heat_capacity_that_carries_half_the_heat": 0.23}, "frequency_below_which_heat_is_carried_cm-1": {"50%": 70, "90%": 318}, "percent_of_heat_by_frequency_cm-1": {"0 to 50": 31, "50 to 100": 30, "100 to 150": 13, "150 to 200": 6, "200 to 250": 4, "250 to 300": 4, "300 to 350": 5, "350 to 400": 2, "over 400": 5}, "percent_of_heat_by_branch": {"1": 18, "2": 19, "3": 21, "4": 5, "5": 7, "6": 7, "7 to 36": 23}, "modes_that_carry_the_most_heat": [{"branch": 3, "at": "q = (0, 1/9, 1/3)", "equivalent_wavevectors": 6, "frequency_cm-1": 55, "speed_km_per_s": 4.9, "lifetime_ps": 23, "percent_of_heat": 4.1}, {"branch": 3, "at": "q = (1/9, 0, 0)", "equivalent_wavevectors": 6, "frequency_cm-1": 55, "speed_km_per_s": 5.5, "lifetime_ps": 15, "percent_of_heat": 4.1}, {"branch": 2, "at": "q = (1/9, 0, 1/3)", "equivalent_wavevectors": 6, "frequency_cm-1": 33, "speed_km_per_s": 3.2, "lifetime_ps": 49, "percent_of_heat": 3.8}, {"branch": 1, "at": "q = (1/9, 0, 1/3)", "equivalent_wavevectors": 6, "frequency_cm-1": 27, "speed_km_per_s": 2.6, "lifetime_ps": 60, "percent_of_heat": 3.2}, {"branch": 3, "at": "q = (0, 0, 1/3)", "equivalent_wavevectors": 2, "frequency_cm-1": 20, "speed_km_per_s": 4.0, "lifetime_ps": 120, "percent_of_heat": 3.0}, {"branch": 2, "at": "q = (1/9, 0, 0)", "equivalent_wavevectors": 6, "frequency_cm-1": 35, "speed_km_per_s": 3.8, "lifetime_ps": 22, "percent_of_heat": 2.9}, {"branch": 1, "at": "q = (1/9, 0, 0)", "equivalent_wavevectors": 6, "frequency_cm-1": 30, "speed_km_per_s": 3.5, "lifetime_ps": 23, "percent_of_heat": 2.6}, {"branch": 3, "at": "q = (1/9, 0, 1/3)", "equivalent_wavevectors": 6, "frequency_cm-1": 64, "speed_km_per_s": 5.2, "lifetime_ps": 8.0, "percent_of_heat": 1.6}], "heat_capacity_weighted_anharmonic_linewidth_percent_of_frequency": 1.6, "cubic_forces_at_classical_thermal_displacements_percent_of_harmonic": 15, "four_phonon_percent_of_heat_carrying_phonons_scattering": 6, "tunnelling_percent_of_conductivity": 5}, "structure": {"cell": {"a": 4.715, "c": 22.67}, "sites": [["Ba", "3a", 0, 0, 0], ["Co", "3b", 0, 0, 0.5], ["P", "6c", 0, 0, 0.2346], ["O", "6c", 0, 0, 0.3018], ["O", "18f", 0.0042, 0.3696, 0.8817]], "relaxed_in": "r²SCAN+U (U = 2.3 eV on Co)", "starting_structure": "a calculated one from the Alexandria database"}, "ground_state": {"method": "r²SCAN+U", "program": "dft", "energy_above_hull_meV_per_atom": 91, "magnetic_order": "antiferromagnetic"}, "notes_on_the_results": {"notes": ["The forces are those of the antiferromagnetic state that was calculated, at 0 K. Its spins or orbitals then have less symmetry than the crystal, so the fit averages the force constants over their domains, and misses the harmonic forces by 1.5%. Heat that the spins carry is left out, and so is their scattering of phonons. That scattering would lower the lattice's part, above all where the spins are disordered. In our test at 300 K, MnF₂, MnO and MnTe, and NiO and Fe₂O₃ with a U, came out at 0.7 to 1.4 times their measured conductivities, but Cr₂O₃ at 3.4 times.", "The conductivity would be 6% higher without four-phonon scattering, and unchanged in the relaxation-time approximation.", "Our own correction for the longest sound waves, which phono3py's mesh samples poorly, gives 11% of the conductivity.", "The grains' walls are taken to scatter every phonon. The conductivity in grains includes 0.29 W/(m K) of tunnelling, which was calculated again with the walls' scattering added to the modes' widths. The values by axis within one grain include tunnelling.", "Tunnelling isn't calculated again for the mean values without four-phonon scattering and with one isotope of each element, but is held at 0.30 W/(m K).", "By the fitted force constants, the lowest optical mode at Γ is 86 cm⁻¹, moving the atoms mostly along c, with 64% of its kinetic energy on Ba and 22% on O (18% on O2); and the lowest mode of the waves that double the cell, at q = (0, 1/2, 1), is 42 cm⁻¹, moving the atoms mostly along c, with 83% of its kinetic energy on Ba and 11% on O. A mode can be low because its atoms are heavy, so these shares needn't show which atom is held most loosely.", "A separate calculation of its harmonic spectrum, by frozen waves, found no imaginary mode at its own wavevectors."]}, "run_times": {"this_property": ["Drawing of randomly displaced supercells: 3 s on 4 vCPUs (Intel Xeon).", "r²SCAN+U single point, 62 runs (spin-polarised): from 19 s (96 atoms, 4 k-points) to 2.1 min (120 atoms, 12 k-points) on 16 vCPUs (AMD EPYC), summing to 62 min.", "PBEsol+U single point, 4 runs (24 atoms, spin-polarised): from 10 s (16 k-points, light settings) to 20 s (36 k-points) on 4 vCPUs (AMD EPYC), summing to 60 s.", "PBEsol+U single point (24 atoms, 128 k-points, spin-polarised): 18 s on 16 vCPUs (AMD EPYC).", "PBEsol+U search for the lowest filling of the orbitals, 2 runs (24 atoms, 12 k-points, spin-polarised, light settings): 10 to 42 s each on 4 vCPUs (AMD EPYC).", "PBEsol+U relaxation (24 atoms, 72 k-points, spin-polarised, 7 steps): 26 s on 16 vCPUs (AMD EPYC).", "PBEsol+U single point with band energies, 2 runs (24 atoms, 128 k-points, spin-polarised): 23 s (bands at 37 k-points) and 42 s (bands at 251 k-points) on 16 vCPUs (AMD EPYC).", "PBEsol+U DFPT permittivity and Born charges with their ground state (24 atoms, 84 k-points, further k-points of its own for the field's response, spin-polarised): 63 s on 16 vCPUs (AMD EPYC).", "phono3py and FourPhonon, phonon Boltzmann transport with three-phonon scattering and randomly sampled four-phonon processes, after a fit of force constants to given forces (12 atoms, 729 three-phonon q-points): 5.3 min on 16 vCPUs (AMD EPYC).", "Together these used 19 vCPU-hours."]}}